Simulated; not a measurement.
{"formula": "PbMg(SO4)2", "space_group": "C2/m", "property": "electric field gradients and quadrupole couplings", "method": {"name": "r²SCAN", "program": "dft", "known_error": "In our tests on 74 crystals, 83 quadrupole couplings of various elements lay typically 10% from the measured ones, and within 25% four times in five, though small ones can be far off."}, "notes": ["The gradients are for atoms at rest. Vzz is the tensor's principal value of largest size. A coupling is the size of eQVzz/h, for the isotope's tabulated quadrupole moment Q (Stone, IAEA, INDC(NDS)-0833, 2021). A site's number counts its element's sites in the structure's order.", "Spin–orbit coupling is left out, which can move the gradients at and beside Pb. In our tests it moved some heavy elements' by next to nothing, and Bi's in Bi₂Se₃ by over half.", "We haven't compared a gradient at Pb with measurement, so the known error doesn't cover it.", "The remaining notes are on the crystal's structure and ground state.", "The gap in r²SCAN is typically 20 to 30% too narrow, by our tests.", "With spin–orbit coupling a gap in r²SCAN is usually too narrow, so it needn't be nearer the real one than the gap without."], "structure": {"cell": {"a": 8.229, "b": 5.221, "c": 7.442, "beta": 93.37}, "sites": [["Pb", "2a", 0, 0, 0], ["Mg", "2c", 0, 0, 0.5], ["S", "4i", 0.3654, 0, 0.7209], ["O", "4i", 0.2363, 0, 0.5795], ["O", "4i", 0.3056, 0, 0.9049], ["O", "8j", 0.031, 0.2679, 0.2965]], "relaxed_in": "r²SCAN", "starting_structure": "a calculated one, made by putting other elements into a structure from the Materials Project or the Crystallography Open Database and relaxing it with the learned potential PET-OMat"}, "values": {"sites": {"Pb": {"Vzz_1e21_V_per_m2": -16.9, "asymmetry": 0.0}, "Mg": {"Vzz_1e21_V_per_m2": -0.88, "asymmetry": 0.02, "Vzz_axis": "towards a neighbouring O", "isotope": "25Mg", "quadrupole_coupling_size_MHz": 4.25, "highest_NQR_line_MHz": 1.28}, "S": {"Vzz_1e21_V_per_m2": -0.79, "asymmetry": 0.79, "isotope": "33S", "quadrupole_coupling_size_MHz": 1.32, "highest_NQR_line_MHz": 0.724}, "O1": {"Vzz_1e21_V_per_m2": 13.7, "asymmetry": 0.13, "isotope": "17O", "quadrupole_coupling_size_MHz": 8.51, "highest_NQR_line_MHz": 2.54}, "O2": {"Vzz_1e21_V_per_m2": 13.3, "asymmetry": 0.12, "isotope": "17O", "quadrupole_coupling_size_MHz": 8.24, "highest_NQR_line_MHz": 2.46}, "O3": {"Vzz_1e21_V_per_m2": 13.7, "asymmetry": 0.2, "isotope": "17O", "quadrupole_coupling_size_MHz": 8.47, "highest_NQR_line_MHz": 2.52}}}, "ground_state": {"method": "r²SCAN", "program": "dft", "energy_above_hull_meV_per_atom": 0, "magnetic_order": "none"}, "run_times": {"this_property": ["r²SCAN single point with electric field gradients (12 atoms, 256 k-points): 28 s on 4 vCPUs (Intel Xeon)."]}}